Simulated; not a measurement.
{"formula": "La6ZnIn2", "space_group": "P-62m", "property": "relaxed structure and formation energy", "method": {"name": "r²SCAN", "program": "dft", "known_error": "On alloys and other crystals with few anions or none in our tests, it missed measured formation enthalpies by 0.05 eV per atom and volumes by 1.5% on average. Its competing phases and elements may have used any of our builds. Put on one zero, their energies agreed within 0.13 meV per atom in nine of ten, but about one magnetic run in fifty ended in another state."}, "notes": ["DFT took every step of the relaxation. No distortion of lower symmetry was looked for, except any that an order of spins or orbitals brings, so the crystal may be unstable against one.", "The hull is built from a list of measured and predicted phases of these elements, in the same method. Most of those were relaxed by a learned potential and then loosely by DFT, which in a few left the potential's cell as it was.", "The states at the Fermi level are averaged over about 0.1 eV.", "A label such as La1 counts that element's sites, in the structure's order.", "The formation energy is relative to double hcp La, hcp Zn and tetragonal In.", "Our list of phases has no other structure of this formula, so none was compared."], "caution": "Some of these results are doubtful; see the notes after them.", "values": {"formation_energy_eV_per_atom": -0.37, "energy_above_hull_meV_per_atom": 42, "cohesive_energy_eV_per_atom": 3.69, "band_gap_eV": 0.0, "states_at_fermi_level_per_eV_per_atom": 0.91, "unenhanced_sommerfeld_coefficient_mJ_per_K2_per_mol_of_atoms": 2.14, "density_g_per_cm3": 6.4, "volume_Å3_per_atom": 32.52, "magnetic_order": "ferrimagnetic", "kind_of_order_is_decided_in_this_method": false, "net_moment_μB_per_formula_unit": 0.39, "dimensions_of_bonding": 3, "is_polar": false, "nearest_neighbours_Å": {"La–Zn": 3.13, "La–In": 3.45}, "neighbours": {"La1": "4 In at 3.45 Å, 1 Zn at 3.70 Å and 8 La (2 at 3.71, 4 at 3.80 and 2 at 3.93 Å)", "La2": "2 Zn at 3.13 Å (78° apart), 2 In at 3.47 Å and 8 La (2 at 3.71, 4 at 3.80 and 2 at 3.93 Å)", "Zn": "9 La (6 at 3.13 and 3 at 3.70 Å)", "In": "9 La (6 at 3.45 and 3 at 3.47 Å)"}, "shortest_distances_of_other_pairs_Å": {"Zn–Zn": 3.93, "In–In": 3.93}, "lowest_mixture_of_other_formulas": [{"formula": "La8ZnIn3", "space_group": "Cmc2_1", "share_of_atoms": 0.889, "formation_energy_eV_per_atom": -0.433, "structure_is_by_analogy": true}, {"formula": "La2Zn", "space_group": "I4/mmm", "share_of_atoms": 0.111, "formation_energy_eV_per_atom": -0.242, "structure_is_by_analogy": true}], "energy_above_that_mixture_meV_per_atom": 42, "lower_form_from_a_second_start": {"space_group": "P-62m", "cell": {"a": 8.563, "c": 4.694}, "sites": [["La", "3f", 0.4148, 0, 0], ["La", "3g", 0.7523, 0, 0.5], ["Zn", "1a", 0, 0, 0], ["In", "2d", "1/3", "2/3", 0.5]]}}, "structure": {"cell": {"a": 9.274, "c": 3.93}, "sites": [["La", "3f", 0.399, 0, 0], ["La", "3g", 0.7378, 0, 0.5], ["Zn", "1a", 0, 0, 0], ["In", "2d", "1/3", "2/3", 0.5]], "relaxed_in": "r²SCAN", "before_relaxation": {"source": "a calculated one from the Alexandria database", "space_group": "P-62m", "cell": {"a": 9.306, "c": 3.828}, "sites": [["La", "3f", 0.3938, 0, 0], ["La", "3g", 0.7308, 0, 0.5], ["Zn", "1a", 0, 0, 0], ["In", "2d", "1/3", "2/3", 0.5]]}}, "notes_on_the_results": {"notes": ["Started from a learned potential's guess instead, DFT relaxes the crystal into another form, with space group P-62m and 33.12 Å³ per atom, which is 11 meV per atom lower, and which the energy above the hull doesn't count. That form is ferrimagnetic, with moments of up to 0.22 μB within atomic spheres.", "Neighbours in that form: La1 has 4 In at 3.49 Å, 1 Zn at 3.55 Å and 6 La (2 at 3.72 and 4 at 3.88 Å). La2 has 2 Zn at 3.16 Å, 2 In at 3.28 Å and 8 La (2 at 3.67, 2 at 3.72 and 4 at 3.88 Å). Zn has 9 La (6 at 3.16 and 3 at 3.55 Å) [tricapped trigonal prism]. In has 9 La (3 at 3.28 and 6 at 3.49 Å) [tricapped trigonal prism].", "The other values and the later notes are of the crystal, and not of that form.", "The magnetic order is undecided, since the lowest states are too close to rank with confidence. DFT often gives a metal weak moments that the real one lacks, so this one's may not be real."]}, "run_times": {"relaxation_and_ground_state": ["The learned potential PET-MAD, first guess at the structure, which DFT may not use (9 atoms): 17 s on 4 vCPUs (AMD EPYC).", "r²SCAN single point, 13 runs: from 9 s (9 atoms, 128 k-points, light settings) to 2.2 min (9 atoms, 128 k-points, spin-polarised, light settings) on 4 vCPUs (AMD EPYC), summing to 13 min.", "r²SCAN single point, 9 runs (spin-polarised): from 28 s (18 atoms, 80 k-points, light settings) to 2.5 min (18 atoms, 234 k-points) on 16 vCPUs (AMD EPYC), summing to 9.7 min.", "r²SCAN relaxation, 9 runs (spin-polarised): from 34 s (9 atoms, 160 k-points, 5 steps) to 9.2 min (18 atoms, 198 k-points, 8 steps) on 16 vCPUs (AMD EPYC), summing to 24 min.", "r²SCAN relaxation (9 atoms, 63 k-points, spin-polarised, 3 steps): 65 s on 4 vCPUs (AMD EPYC).", "r²SCAN single point with band energies (9 atoms, 468 k-points, bands at 144 k-points, spin-polarised): 89 s on 16 vCPUs (AMD EPYC).", "Together these used 10 vCPU-hours."]}}